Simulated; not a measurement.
{"formula": "La5S7", "space_group": "C2/m", "property": "Bader charges", "method": {"name": "r²SCAN+rVV10, with Bader's analysis of the density", "program": "our DFT code", "known_error": "In our tests on over 100 crystals, our DFT code's and VASP's mean charges of an element differed by 0.01 e in the median, and by about 0.3 e at most, in perchlorates, where our DFT code's match a calculation with all the electrons."}, "notes": ["Sites are numbered by element in the order of the structure's list, and are given only where an element's atoms differ by 0.05 e or more.", "A Bader charge is not an oxidation state: in a salt it's usually smaller, and in an alloy it also counts how the atoms share the space.", "Our own script averages the atoms' charges, and gives any maximum of the density on a bond between two like atoms of a non-metal or metalloid to those atoms.", "Electrons between the atoms, as in an electride, count as an atom's unless the density has a maximum there."], "structure": {"cell": {"a": 13.712, "b": 4.044, "c": 12.016, "beta": 105.53}, "sites": [["La", "2a", 0, 0, 0], ["La", "4i", 0.1119, 0, 0.4209], ["La", "4i", 0.3016, 0, 0.1899], ["S", "2d", 0, 0.5, 0.5], ["S", "4i", 0.045, 0, 0.7851], ["S", "4i", 0.2612, 0, 0.6487], ["S", "4i", 0.3409, 0, 0.9498]], "relaxed_in": "r²SCAN+rVV10", "starting_structure": "a calculated one from the Alexandria database"}, "values": {"mean_charges_e": {"La": 1.86, "S": -1.33}, "charges_of_unlike_sites_e": {"La1": 1.85, "La2": 1.84, "La3": 1.9, "S1": -1.36, "S2": -1.29, "S3": -1.36, "S4": -1.33}, "mean_basin_volumes_Å3": {"La": 21.6, "S": 30.4}}, "ground_state": {"method": "r²SCAN+rVV10", "program": "our DFT code", "energy_above_hull_meV_per_atom": 38, "magnetic_order": "none"}, "run_times": {"this_property": ["Our DFT code, r²SCAN+rVV10 single point with Bader charges (12 atoms, 288 k-points): 18 s on 16 vCPUs (AMD EPYC)."]}}